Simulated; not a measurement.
{"formula": "SrPd3O4", "space_group": "Pm-3n", "property": "Seebeck coefficient against doping and temperature", "of": {"carriers": "electrons"}, "method": {"name": "Boltzmann equation at a constant relaxation time, on HSE06's bands with spin–orbit coupling", "program": "The DFT code and BoltzTraP2 26.3.1", "known_error": "In our tests on five undoped semimetals at 300 K, it had the wrong sign in two, and missed the measured coefficients by 8 to 79 μV/K, while it gave another, Fe₂VAl, a false gap of about 1 eV. In later tests with the DFT code on ScAs and WSi₂, whose bands overlap by over 1 eV, it had the right signs, and missed their small coefficients by up to 7 μV/K. In our tests on 16 doped crystals with gaps under 1 eV in r²SCAN, it missed 66 measured coefficients by 20 μV/K in the median, and nine in ten by under 70. Our tests had bands that were fitted to HSE06's levels at fewer k-points."}, "notes": ["The undoped values hang on the gap, and the coefficient above all on the assumption that electrons and holes have the same relaxation time.", "Each mass is that of one parabolic band with as many electrons and the same conductivity or Seebeck coefficient. Those are of the electrons alone, and count the undoped crystal's own among them.", "While one sign of carrier conducts, the coefficient depends on how the relaxation time changes with energy, and not on its length. The second set of values has scattering in proportion to the density of states, which in doped crystals missed measurements by more, nearly always falling short, and sometimes had the wrong sign.", "The highest power factor is sought among the dopings of 10¹⁷ to 10²¹ per cm³ that give the coefficient the carriers' own sign, and leave the Fermi level within 0.5 eV of the gap.", "Doping only moves the Fermi level in the static crystal's bands, which is crude at 10²¹ per cm³. Phonon drag and polarons are left out, and whether the crystal can be so doped or so heated isn't calculated."], "caution": "Some of these results are doubtful; see the notes after them.", "structure": {"cell": {"a": 5.844}, "sites": [["Sr", "2a", 0, 0, 0], ["Pd", "6c", 0.25, 0, 0.5], ["O", "8e", 0.25, 0.25, 0.25]], "relaxed_in": "r²SCAN", "starting_structure": "a measured one from the Crystallography Open Database"}, "values": {"net_doping_per_cm3": [1e+18, 1e+19, 1e+20, 1e+21], "seebeck_coefficient_microvolt_per_K": {"300 K": [-380, -206, -66, null], "600 K": [-115, -212, -120, null], "900 K": [-57, -92, -149, null]}, "seebeck_coefficient_with_scattering_by_density_of_states_microvolt_per_K": {"300 K": [-344, -164, -39, null], "600 K": [-246, -216, -80, null], "900 K": [-189, -183, -110, null]}, "conductivity_over_relaxation_time_1e18_per_ohm_m_s": {"300 K": [0.06, 0.58, 5.4, null], "600 K": [0.45, 0.73, 5.2, null], "900 K": [1.8, 2.0, 5.3, null]}, "undoped_seebeck_coefficient_microvolt_per_K": {"300 K": -171, "600 K": -92, "900 K": -52}, "undoped_seebeck_coefficient_with_scattering_by_density_of_states_microvolt_per_K": {"300 K": -359, "600 K": -247, "900 K": -190}, "undoped_conductivity_over_relaxation_time_1e18_per_ohm_m_s": {"300 K": 0.014, "600 K": 0.43, "900 K": 1.8}, "undoped_carriers_of_each_sign_per_cm3": {"300 K": 1.6e+17, "600 K": 5.7e+18, "900 K": 2.5e+19}, "fermi_level_above_the_conduction_band_bottom_eV": {"300 K": [-0.05, 0.02, 0.16, null], "600 K": [-0.07, -0.03, 0.14, null], "900 K": [-0.03, -0.01, 0.12, null]}, "conductivity_mass_in_electron_masses": {"300 K": [0.48, 0.49, 0.53, null], "600 K": [0.51, 0.51, 0.54, null], "900 K": [0.54, 0.54, 0.56, null]}, "seebeck_mass_in_electron_masses": {"300 K": [0.47, 0.47, 0.48, null], "600 K": [0.48, 0.48, 0.49, null], "900 K": [0.49, 0.49, 0.5, null]}, "highest_power_factor_over_relaxation_time_1e10_W_per_m_K2_s": {"300 K": 2.8, "600 K": 7.6, "900 K": 13}, "doping_at_that_power_factor_per_cm3": {"300 K": 3e+19, "600 K": 9e+19, "900 K": 2e+20}, "seebeck_coefficient_at_that_power_factor_microvolt_per_K": {"300 K": -134, "600 K": -130, "900 K": -116}, "gap_of_these_bands_eV": 0.23}, "ground_state": {"method": "r²SCAN", "program": "dft", "energy_above_hull_meV_per_atom": 0, "magnetic_order": "none"}, "notes_on_the_results": {"notes": ["HSE06's levels were calculated at every k-point. A rough fit to them, from r²SCAN's bands, served only to choose the first of those k-points.", "The bands have a gap of 0.23 eV, against an overlap of 0.05 eV in r²SCAN with spin–orbit coupling. HSE06 was made self-consistent on a thin k-mesh, which can widen a narrow gap by about 0.05 eV.", "Within 0.3 eV of their bottom, the conduction bands have minima at Γ (one valley).", "The sums count the calculated bands' states within 1.2 eV of the band edges, with BoltzTraP2's limit on the Fermi function's argument (fd._FD_XMAX) set to 60. For the second set, our script finds the mean squared velocity at each energy in bins of 0.005 meV, on up to eight randomly shifted k-meshes.", "BoltzTraP2 interpolated the bands from 67 k-points that symmetry leaves distinct, and misses further points near the edges by about 1 meV. As a check, the sums were repeated with those further points in the interpolation, and on a coarser mesh of the interpolated bands, each time with other random shifts. That changes the given tables of Seebeck coefficients and conductivities by 2% or less, with a coefficient's size taken as at least 86 μV/K and at most 500.", "If the real crystal has a gap, even HSE06 may leave it too narrow or closed, since the structure was relaxed without one, which can move the bonds that set it.", "The undoped crystal's own electrons and holes change the coefficient by 10 μV/K or more up to 10¹⁸ per cm³ at 300 K, up to 10¹⁹ at 600 K and up to 10²⁰ at 900 K, and the second set's often at heavier doping and lower temperature too. Those values hang on the gap, and on giving electrons and holes the same relaxation time.", "A null Seebeck coefficient at one doping is where the Fermi level would lie over 0.5 eV beyond the gap, which wasn't calculated.", "The remaining notes are on the crystal's structure and ground state.", "The ground state's bands, in r²SCAN, touch or overlap only slightly, and that functional can close a real gap."]}, "run_times": {"this_property": ["r²SCAN+SOC single point with band energies, 5 runs (16 atoms, 256 k-points): from 15 s (bands at 19 k-points) to 34 s (bands at 49 k-points) on 16 vCPUs (AMD EPYC), summing to 2.1 min.", "Gaussian-process model of a hybrid's correction to the bands, 5 runs: 1 to 3 s each on 4 vCPUs (AMD EPYC), summing to 10 s.", "HSE06+SOC single point with band energies, 12 runs (16 atoms, 3×3×3 k-mesh, light settings): from 45 s (bands at 6 k-points) to 6.6 min (bands at 43 k-points) on 32 vCPUs, summing to 26 min.", "BoltzTraP2, band interpolation and Boltzmann transport, 3 runs (16 atoms, 4 bands): from 7 s (95 irreducible k-points) to 17 s (67 irreducible k-points) on 4 vCPUs (AMD EPYC), summing to 33 s.", "BoltzTraP2, band interpolation and search for valleys (16 atoms, 4 bands, 67 irreducible k-points): 2 s on 4 vCPUs (AMD EPYC).", "Together these used 14 vCPU-hours."]}}